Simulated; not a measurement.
{"formula": "FePtO4", "space_group": "Cmmm", "property": "relaxed structure and formation energy", "method": {"name": "r²SCAN+U (U = 2.5 eV on Fe)", "program": "our DFT code", "known_error": "On oxides and halides with a U in our tests, it missed measured formation enthalpies by 0.03 eV per atom and volumes by 1% on average. Its competing phases and elements may have used any of our builds. Put on one zero, their energies agreed within 0.13 meV per atom in nine of ten, but about one magnetic run in fifty ended in another state."}, "notes": ["A learned potential took the relaxation's first steps, and DFT finished it. No distortion of lower symmetry was looked for, except any that an order of spins or orbitals brings, so the crystal may be unstable against one.", "The values with spin–orbit coupling rest on a further run, with no atom moved and the spins started along c. All the others leave it out. In our tests on six compounds, our DFT code and VASP differed by 0.01 eV per atom on average in the coupling's effect on the formation energy.", "The hull is built from a list of measured and predicted phases of these elements, in the same method. Most of those were relaxed by a learned potential and then loosely by DFT, which in a few left the potential's cell as it was.", "The energies of the metals with a U, and of O₂, F₂ and Cl₂, each have a shift that is fitted to measured formation enthalpies.", "The states at the Fermi level are averaged over about 0.1 eV.", "A label such as O1 counts that element's sites, in the structure's order.", "The formation energy is relative to Fe's fitted energy, fcc Pt and O₂'s fitted energy.", "r²SCAN+U can choose the wrong magnetic order, or give one to a crystal that really has none."], "caution": "Some of these results are doubtful; see the notes after them.", "structure": {"cell": {"a": 6.368, "b": 6.589, "c": 3.065}, "sites": [["Fe", "2a", 0, 0, 0], ["Pt", "2c", 0.5, 0, 0.5], ["O", "4h", 0.1928, 0, 0.5], ["O", "4i", 0, 0.3096, 0]], "relaxed_in": "r²SCAN+U (U = 2.5 eV on Fe)", "before_relaxation": {"source": "a calculated one, made by putting other elements into a structure from the Materials Project or the Crystallography Open Database and relaxing it with the learned potential PET-OMat", "space_group": "Cmmm", "cell": {"a": 6.418, "b": 6.646, "c": 3.107}, "sites": [["Fe", "2a", 0, 0, 0], ["Pt", "2c", 0.5, 0, 0.5], ["O", "4h", 0.1939, 0, 0.5], ["O", "4i", 0, 0.3109, 0]]}}, "values": {"formation_energy_eV_per_atom": -1.05, "energy_above_hull_meV_per_atom": 21, "band_gap_eV": 0.0, "states_at_fermi_level_per_eV_per_atom": 0.41, "unenhanced_sommerfeld_coefficient_mJ_per_K2_per_mol_of_atoms": 0.96, "density_g_per_cm3": 8.13, "volume_Å3_per_atom": 10.72, "magnetic_order": "antiferromagnetic", "kind_of_order_is_decided_in_this_method": true, "net_moment_μB_per_formula_unit": 0.0, "formation_energy_with_spin_orbit_eV_per_atom": -1.069, "band_gap_with_spin_orbit_eV": 0.0, "states_at_fermi_level_with_spin_orbit_per_eV_per_atom": 0.43, "dimensions_of_bonding": 3, "is_polar": false, "nearest_neighbours_Å": {"Fe–O": 1.96, "Pt–O": 1.96}, "neighbours": {"Fe": "6 O (4 at 1.96 and 2 at 2.04 Å) [FeO₆ octahedron, angles 77 to 103°]", "Pt": "6 O (2 at 1.96 and 4 at 1.98 Å) [PtO₆ octahedron, angles 79 to 101°]", "O1": "1 Pt at 1.96 Å and 2 Fe at 1.96 Å", "O2": "2 Pt at 1.98 Å and 1 Fe at 2.04 Å"}, "shortest_distances_of_other_pairs_Å": {"Fe–Fe": 3.06, "Pt–Pt": 3.06, "Fe–Pt": 3.53}, "lowest_mixture_of_other_formulas": [{"formula": "PtO2", "space_group": "Pnnm", "share_of_atoms": 0.5, "formation_energy_eV_per_atom": -0.724, "structure_is_from": "the Materials Project"}, {"formula": "Fe2O3", "space_group": "R-3c", "share_of_atoms": 0.417, "formation_energy_eV_per_atom": -1.703, "structure_is_from": "the Materials Project"}, {"formula": "O2", "share_of_atoms": 0.083}], "energy_above_that_mixture_meV_per_atom": 21}, "notes_on_the_results": {"notes": ["Through its 6 O, Fe shares edges with 2 Fe, and corners with 8 Pt. Through its 6 O, Pt shares edges with 2 Pt, and corners with 8 Fe.", "Another structure of this formula, one from Alexandria in space group I4_1md, lies 17 meV per atom above the crystal.", "Occupations of the d shells' natural orbitals, out of 1 for each spin, with U = 2.5 eV on Fe: Fe, majority 1.00, 0.99 × 2, 0.98, 0.94 and minority 0.28, 0.23, 0.15, 0.13, 0.05.", "The electrons with a U may settle in several states, and this is the lowest that a search found in this cell.", "The crystal comes out as a metal with its U, which suits insulators: a U favours moments, and an order of charges or orbitals that would open a gap can be missed."]}, "run_times": {"relaxation_and_ground_state": ["Our DFT code, r²SCAN+U single point, 17 runs: from 4 s (6 atoms, 128 k-points, spin-polarised) to 24 s (6 atoms, 1,440 k-points, spin-polarised) on 4 vCPUs, summing to 2.7 min.", "Our DFT code, r²SCAN+U single point, 4 runs (spin-polarised): from 7 s (24 atoms, 75 k-points, light settings) to 10 s (12 atoms, 192 k-points, light settings) on 16 vCPUs, summing to 35 s.", "Our DFT code, r²SCAN+U single point (12 atoms, 720 k-points, spin-polarised): 4 s on one H100 GPU.", "Our DFT code, r²SCAN+U search for the lowest filling of the orbitals, 2 runs (spin-polarised, light settings): 4 s (6 atoms, 54 k-points) and 11 s (12 atoms, 45 k-points) on 4 vCPUs (Intel Xeon 6975P-C).", "Our DFT code, r²SCAN+U relaxation (6 atoms, 576 k-points, spin-polarised, 6 steps): 14 s on 4 vCPUs (AMD EPYC 9R45).", "Our DFT code, r²SCAN+U relaxation (12 atoms, 288 k-points, spin-polarised, 7 steps): 5 s on one H100 GPU.", "Our DFT code, r²SCAN+U single point with band energies (12 atoms, 720 k-points, bands at 286 k-points, spin-polarised): 1.9 min on 4 vCPUs (Intel Xeon).", "Our DFT code, r²SCAN+U single point with density of states (12 atoms, 250 k-points, 2,000-point k-mesh for the density of states, spin-polarised): 11 s on 16 vCPUs (AMD EPYC).", "Our DFT code, r²SCAN+U+SOC single point with density of states (12 atoms, 250 k-points, 2,000-point k-mesh for the density of states): 2.1 min on 16 vCPUs (AMD EPYC).", "Together these used 66 vCPU-minutes and 8 s of an H100."]}}